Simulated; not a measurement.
{"formula": "Au2Si", "space_group": "Fm-3m", "property": "relaxed structure and formation energy", "method": {"name": "r²SCAN", "program": "our DFT code", "known_error": "On alloys and other crystals with few anions or none in our tests, it missed measured formation enthalpies by 0.05 eV per atom and volumes by 1.5% on average. Its competing phases and elements may have used any of our builds. Put on one zero, their energies agreed within 0.13 meV per atom in nine of ten, but about one magnetic run in fifty ended in another state."}, "notes": ["A learned potential took the relaxation's first steps, and DFT finished it. No distortion of lower symmetry was looked for, except any that an order of spins or orbitals brings, so the crystal may be unstable against one.", "The values with spin–orbit coupling rest on a further run, with no atom moved. All the others leave it out. In our tests on six compounds, our DFT code and VASP differed by 0.01 eV per atom on average in the coupling's effect on the formation energy.", "The hull is built from a list of measured and predicted phases of these elements, in the same method. Most of those were relaxed by a learned potential and then loosely by DFT, which in a few left the potential's cell as it was.", "In our tests the cohesive energies of 22 transition metals missed by 0.4 eV per atom on average, and a compound carries its elements' errors in proportion.", "The states at the Fermi level are averaged over about 0.1 eV.", "The formation energy is relative to fcc Au and diamond Si."], "values": {"formation_energy_eV_per_atom": 0.047, "energy_above_hull_meV_per_atom": 63, "cohesive_energy_eV_per_atom": 3.79, "band_gap_eV": 0.0, "states_at_fermi_level_per_eV_per_atom": 0.35, "unenhanced_sommerfeld_coefficient_mJ_per_K2_per_mol_of_atoms": 0.82, "density_g_per_cm3": 13.07, "volume_Å3_per_atom": 17.87, "magnetic_order": "none", "formation_energy_with_spin_orbit_eV_per_atom": 0.03, "band_gap_with_spin_orbit_eV": 0.0, "states_at_fermi_level_with_spin_orbit_per_eV_per_atom": 0.36, "dimensions_of_bonding": 3, "is_polar": false, "nearest_neighbours_Å": {"Au–Si": 2.59}, "neighbours": {"Au": "4 Si at 2.59 Å and 6 Au at 2.99 Å", "Si": "8 Au at 2.59 Å [cube]"}, "lowest_mixture_of_other_formulas": [{"formula": "Au4Si", "space_group": "I-42m", "share_of_atoms": 0.833, "formation_energy_eV_per_atom": -0.019, "structure_is_from": "OQMD"}, {"formula": "Si", "share_of_atoms": 0.167}], "energy_above_that_mixture_meV_per_atom": 63}, "structure": {"cell": {"a": 5.986}, "sites": [["Au", "8c", 0.25, 0.25, 0.25], ["Si", "4a", 0, 0, 0]], "relaxed_in": "r²SCAN", "before_relaxation": {"source": "a calculated one, made by putting other elements into a structure from the Materials Project or the Crystallography Open Database and relaxing it with the learned potential PET-OMat", "space_group": "Fm-3m", "cell": {"a": 6.054}, "sites": [["Au", "8c", 0.25, 0.25, 0.25], ["Si", "4a", 0, 0, 0]]}}, "notes_on_the_results": {"notes": ["Another structure of this formula, one from OQMD in space group Pna2_1, lies 47 meV per atom below the crystal. That structure has a formation energy of 0.000 eV per atom and 18.4 Å³ per atom, and is listed with 12 atoms in its primitive cell. On its own mesh of k-points, that structure's gap is zero in r²SCAN.", "No lower state came from starting with parallel spins."]}, "run_times": {"relaxation_and_ground_state": ["The learned potential PET-MAD, first guess at the structure, which DFT may not use (3 atoms): 12 s on 4 vCPUs (Intel Xeon).", "Our DFT code, r²SCAN single point, 4 runs (3 atoms): from 3 s (9×9×9 k-mesh, light settings) to 6 s (9×9×9 k-mesh, spin-polarised, light settings) on 4 vCPUs (Intel Xeon), summing to 20 s.", "Our DFT code, r²SCAN relaxation, 2 runs (3 atoms, 5 steps): 7 s (16×16×16 k-mesh) and 8 s (9×9×9 k-mesh) on 4 vCPUs.", "Our DFT code, r²SCAN single point with band energies (3 atoms, 9×9×9 k-mesh, bands at 145 k-points): 7 s on 4 vCPUs (Intel Xeon Platinum 8375C).", "Our DFT code, r²SCAN single point with density of states (3 atoms, 14×14×14 k-mesh): 8 s on 4 vCPUs (Intel Xeon 6975P-C).", "Our DFT code, r²SCAN+SOC single point with density of states (3 atoms, 14×14×14 k-mesh): 26 s on 4 vCPUs (Intel Xeon Platinum 8259CL).", "Together these used 5.9 vCPU-minutes."]}}